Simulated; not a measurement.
{"formula": "Re2P", "space_group": "Pnma", "property": "the elastic constants, and the bulk, shear and Young's moduli", "method": {"name": "small strains, starting from the crystal as relaxed in rVV10", "program": "VASP 6.6.1", "run_in": "rVV10", "as_run": ["VASP strained the relaxed crystal, in rVV10."], "in_general": "The cell is strained slightly along each independent direction, its atoms are relaxed, and the elastic constants are read from the stresses, in the ground state's own method and magnetic order. The moduli are Hill's means for a dense polycrystal at 0 K. They say how a perfect crystal gives at first, and nothing of when it yields or breaks. Our DFT code, VASP or ABINIT gives the forces and stresses, and our own scripts fit the constants to them. Outside our DFT code they also relax the atoms, and they correct VASP's stress for its cutoff."}, "notes": ["VASP strained the relaxed crystal, in rVV10."], "structure": {"cell": {"a": 5.61, "b": 2.983, "c": 10.213}, "sites": [["Re", "4c", 0.1478, 0.25, 0.2131], ["Re", "4c", 0.1741, 0.25, 0.935], ["P", "4c", 0.0975, 0.25, 0.6022]], "relaxed_in": "rVV10", "starting_structure": "a measured one from the Crystallography Open Database"}, "values": {"bulk_modulus_in_GPa": 278, "shear_modulus_in_GPa": 176, "Young's_modulus_in_GPa": 435}, "notes_on_the_results": {"notes": ["Elastic constants in GPa (atoms relaxed under strains of about 2%, x along a and y in the plane of a and b): C₁₁ = 596, C₁₂ = 184, C₁₃ = 172, C₂₂ = 469, C₂₃ = 140, C₃₃ = 469, C₄₄ = 196, C₅₅ = 173, C₆₆ = 167.", "A polycrystal, by Hill's mean: bulk modulus 278 GPa, shear modulus 176 GPa, Young's modulus 435 GPa, Poisson's ratio 0.24."]}, "run_times": {"this_calculation": ["The learned potential PET-OMat, finite-difference Hessian to precondition DFT's relaxation, 6 runs (12 atoms): 11 to 12 s each on 4 vCPUs (AMD EPYC), summing to 69 s.", "VASP, rVV10 relaxation in a fixed cell for the elastic constants, 6 runs (12 atoms, 1,140 k-points): from 29 min (4 steps) to 44 min (5 steps) on 16 vCPUs, summing to 3.6 h.", "Together these used 57 vCPU-hours."]}}